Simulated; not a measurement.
{"formula": "HfZr5N4", "space_group": "C2/m", "property": "Bader charges", "method": {"name": "r²SCAN, with Bader's analysis of the density", "program": "our DFT code", "known_error": "In our tests on over 100 crystals, our DFT code's and VASP's mean charges of an element differed by 0.01 e in the median, and by about 0.3 e at most, in perchlorates, where our DFT code's match a calculation with all the electrons."}, "notes": ["Sites are numbered by element in the order of the structure's list, and are given only where an element's atoms differ by 0.05 e or more.", "A Bader charge is not an oxidation state: in a salt it's usually smaller, and in an alloy it also counts how the atoms share the space.", "Our own script averages the atoms' charges, and gives any maximum of the density on a bond between two like atoms of a non-metal or metalloid to those atoms.", "Electrons between the atoms, as in an electride, count as an atom's unless the density has a maximum there.", "The values leave out spin–orbit coupling."], "structure": {"cell": {"a": 13.977, "b": 3.264, "c": 6.527, "beta": 103.65}, "sites": [["Hf", "2a", 0, 0, 0], ["Zr", "2c", 0, 0, 0.5], ["Zr", "4i", 0.3319, 0, 0.6782], ["Zr", "4i", 0.3339, 0, 0.1549], ["N", "4i", 0.1641, 0, 0.0813], ["N", "4i", 0.4978, 0, 0.7555]], "relaxed_in": "r²SCAN", "starting_structure": "a calculated one from the Alexandria database"}, "values": {"mean_charges_e": {"Hf": 2.11, "Zr": 1.17, "N": -1.98}, "charges_of_unlike_sites_e": {"Zr1": 1.1, "Zr2": 1.08, "Zr3": 1.28}, "mean_basin_volumes_Å3": {"Hf": 11.0, "Zr": 16.8, "N": 12.4}}, "ground_state": {"method": "r²SCAN", "program": "our DFT code", "energy_above_hull_meV_per_atom": 52, "magnetic_order": "none"}, "run_times": {"this_property": ["Our DFT code, r²SCAN single point with Bader charges (10 atoms, 600 k-points): 14 s on 16 vCPUs (AMD EPYC)."]}}